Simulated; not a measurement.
{"formula": "Co6Ge5", "space_group": "C2/m", "property": "magnetic ground state among collinear orders", "method": {"name": "r²SCAN", "program": "dft", "known_error": "On metals of V to Ni other than oxides and halides in our tests, it told rightly whether a magnet has a net moment or is an antiferromagnet in 82 of 96, made strong magnets' net moments 14% too large on average, and gave moments to 13 of 22 that have no magnetic order. Its competing phases and elements may have used any of our builds. Put on one zero, their energies agreed within 0.13 meV per atom in nine of ten, but about one magnetic run in fifty ended in another state."}, "notes": ["The moments are spins alone, and a site's is that within a sphere whose radius is about 0.4 of its atom's shortest bond.", "A label such as Co3 counts that element's sites, in the structure's order.", "Moments that are too large can reverse the polarisation's sign, as they do in iron.", "r²SCAN puts the magnetic metals Cr, Fe and Co too low in energy beside many of their compounds, so one that has been made can seem unstable, most of all where that element is among its competing phases.", "In our tests r²SCAN made most magnetic metals' net moments too large, a few by over half. A weak moment can be several times too large, and even a large one may not be real."], "caution": "Some of these results are doubtful; see the notes after them.", "values": {"magnetic_order": "ferrimagnetic", "kind_of_order_is_decided_in_this_method": false, "net_moment_μB_per_formula_unit": 2.65, "magnetisation_T": 0.23, "site_moments_μB": {"Co3": 1.31, "Co4": -0.79, "Co5": 1.16}, "spin_polarisation_at_fermi_level_percent": -8, "list_of_orders": [{"order": "parallel spins (0.5 to 1.4 μB on Co)", "energy_meV_per_magnetic_atom": 0}, {"order": "the ground state's order (spins opposed in none of the Co3–Co3 pairs at 2.26 Å, none of the Co3–Co5 pairs at 2.65 Å and all of the Co4–Co5 pairs at 3.17 Å)", "energy_meV_per_magnetic_atom": 3.9}, {"order": "spins opposed in none of the Co3–Co3 pairs at 2.26 Å, none of the Co1–Co2 pairs at 2.46 Å, all of the Co1–Co5 pairs at 2.64 Å, none of the Co3–Co5 pairs at 2.65 Å and all of the Co4–Co5 pairs at 3.17 Å (0.7 to 1.3 μB on Co)", "energy_meV_per_magnetic_atom": 19.5}, {"order": "spins opposed in all of the Co3–Co3 pairs at 2.26 Å, none of the Co1–Co5 pairs at 2.64 Å, half of the Co3–Co5 pairs at 2.65 Å and none of the Co4–Co5 pairs at 3.17 Å", "energy_meV_per_magnetic_atom": 70}]}, "structure": {"cell": {"a": 9.895, "b": 7.57, "c": 7.645, "beta": 109.32}, "sites": [["Co", "4e", 0.25, 0.25, 0], ["Co", "4g", 0, 0.2456, 0], ["Co", "4i", 0.1155, 0, 0.5016], ["Co", "4i", 0.4291, 0, 0.2245], ["Co", "8j", 0.2064, 0.2501, 0.3247], ["Ge", "4i", 0.1542, 0, 0.1118], ["Ge", "4i", 0.3484, 0, 0.8822], ["Ge", "4i", 0.3552, 0, 0.4997], ["Ge", "8j", 0.053, 0.1977, 0.7184]], "relaxed_in": "r²SCAN", "starting_structure": "a guess, made by putting other elements into another crystal's structure, and relaxing or resizing it with learned potentials"}, "ground_state": {"method": "r²SCAN", "program": "dft", "energy_above_hull_meV_per_atom": 83}, "notes_on_the_results": {"notes": ["By their coarse meshes of k-points, the list's energies can be several meV off.", "The polarisation is averaged over about 0.1 eV, and is negative since it favours the minority spin.", "The magnetic order is undecided, since the lowest states are too close to rank with confidence. One of them has a net moment of 5.2 μB per formula unit, and the values are for another. Spins are parallel out to 2.65 Å, and opposed in all of the Co4–Co5 pairs at 3.18 Å and in all at 3.21 Å.", "This is the lowest state found from 33 collinear starts. The list's distances and energies, per magnetic atom, are from rougher runs with fewer k-points, on the structure relaxed from parallel spins. With the two compared states relaxed and with the full k-points, this state lies 0.2 meV per magnetic atom below parallel spins. The list leaves out further states, from +24 up. The atoms that count as magnetic here are 2/3 of the Co."]}}